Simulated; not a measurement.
{"formula": "PdAu4Sn", "space_group": "C2/m", "property": "Mössbauer parameters", "of": {"nucleus": "197Au"}, "method": {"name": "r²SCAN", "program": "dft", "known_error": "Those of linear gold(I) were 11 to 38% too small, and those of square-planar gold(III) up to 1.9 mm/s off, most of all where the measured one is near zero."}, "notes": ["Spin–orbit coupling is left out, which can move the gradients at and beside Au and Sn. In our tests it moved some heavy elements' by next to nothing, and Bi's in Bi₂Se₃ by over half."], "structure": {"cell": {"a": 9.561, "b": 4.24, "c": 5.645, "beta": 110.64}, "sites": [["Pd", "2a", 0, 0, 0], ["Au", "4i", 0.3333, 0, 0.1627], ["Au", "4i", 0.3339, 0, 0.6707], ["Sn", "2c", 0, 0, 0.5]], "relaxed_in": "r²SCAN", "starting_structure": "a calculated one from the Alexandria database"}, "values": {"sites": {"Au1": {"isomer_shift_mm_per_s": null, "quadrupole_splitting_mm_per_s": -0.96, "Vzz_1e21_V_per_m2": -8.85, "asymmetry": 0.39, "Vzz_axis": "at 31° to its shortest bond (to Au)"}, "Au2": {"isomer_shift_mm_per_s": null, "quadrupole_splitting_mm_per_s": 1.08, "Vzz_1e21_V_per_m2": 9.28, "asymmetry": 0.78, "Vzz_axis": "along a"}}}, "ground_state": {"method": "r²SCAN", "program": "dft", "energy_above_hull_meV_per_atom": 70, "magnetic_order": "none"}, "notes_on_the_results": {"notes": ["The parameters are for atoms at rest. Velocities are for the γ ray of 77.3 keV. The splitting has the sign of eQVzz, for the ground level's tabulated quadrupole moment Q of +547 mb (Stone, IAEA, INDC(NDS)-0833, 2021). A site's number counts its element's sites in the structure's order.", "At Au1 the isomer shift comes out as +0.03 mm/s.", "At Au2 the isomer shift comes out as +0.14 mm/s.", "By Löwdin's projections in the DFT code, Au1's d orbitals hold 9.74 electrons, and dxy + dx²−y² − (dxz + dyz)/2 − dz² is −0.02, with z along the axis of Vzz; Au2's d orbitals hold 9.73 electrons, and dxy + dx²−y² − (dxz + dyz)/2 − dz² is +0.02, with z along the axis of Vzz. These counts move charge from anions to cations, so they compare only between sites with like neighbours, and to about 0.03 electron. A positive imbalance makes Vzz more positive, but uneven p orbitals, which aren't counted, often outweigh it.", "The isomer shift is against a source in Pt, from the density at the nucleus by a straight line that is fitted to the measured shifts of 12 sites. It misses those by nearly a fifth of their range, so the shift isn't given as a value."]}, "run_times": {"this_property": ["r²SCAN single point with electric field gradients (6 atoms, 3,840 k-points): 62 s on 16 vCPUs (Intel Xeon).", "r²SCAN single point with electric field gradients on a coarser k-mesh as a check (6 atoms, 1,755 k-points): 37 s on 4 vCPUs (Intel Xeon).", "r²SCAN single point (6 atoms, 864 k-points): 32 s on 4 vCPUs (AMD EPYC).", "Together these used 21 vCPU-minutes."]}}